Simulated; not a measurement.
{"formula": "Cu2Sb", "space_group": "P4/nmm", "property": "shifts of the vibrations at Γ with pressure", "method": {"name": "harmonic modes at Γ, from force constants by perturbation theory in r²SCAN, in cells with 2% less and more volume, with the shape and atoms relaxed", "program": "The DFT code, with our own scripts for the modes and their slopes", "known_error": "In our only test on a metal, Sb, the slope was nearly twice the measured one, while in 14 insulators without moments, half of 62 measured slopes, all under 10 cm⁻¹ per GPa, were met within 0.4."}, "notes": ["A Grüneisen parameter is −d ln ν/d ln V, and a slope is that times the frequency over the bulk modulus, both at zero pressure and 0 K.", "In our tests, two codes' Grüneisen parameters differed by up to 0.15 for lines above 170 cm⁻¹, and mostly by up to 0.4 for those from 90 to 150, and none under 90 was compared. For a line near 90 cm⁻¹ that pressure softens fast, they were −5.9 and −4.4.", "In our tests on 20 non-magnetic metals in r²SCAN, 1.5 times the k-points along each axis changed the highest line's Grüneisen parameter by 3% or less in 18, and by 10 and 14% in the other two.", "The k-points can move a metal's low modes far: in our tests a denser mesh raised one by half in one metal, and made a large imaginary one real in another.", "The values leave out spin–orbit coupling."], "caution": "Some of these results are doubtful; see the notes after them.", "values": {"highest_mode_slope_cm-1_per_GPa": 3.3, "highest_mode_gruneisen_parameter": 1.73, "least_gruneisen_parameter_of_modes_from_50_cm-1": 1.5, "modes": [{"frequency_cm-1": 76, "symmetry": "Eg", "allowed_in": "Raman", "gruneisen_parameter": 2.3, "slope_cm-1_per_GPa": 1.8, "kinetic_energy_and_motion": "Cu 77%, Sb 23%"}, {"frequency_cm-1": 86, "symmetry": "Eg", "allowed_in": "Raman", "gruneisen_parameter": 3.9, "slope_cm-1_per_GPa": 3.4, "kinetic_energy_and_motion": "Sb 59%, Cu 41%"}, {"frequency_cm-1": 123, "symmetry": "A1g", "allowed_in": "Raman", "gruneisen_parameter": 1.6, "slope_cm-1_per_GPa": 1.9, "kinetic_energy_and_motion": "Cu 58%, Sb 42%"}, {"frequency_cm-1": 125, "symmetry": "Eu", "allowed_in": "infrared", "gruneisen_parameter": 3.2, "slope_cm-1_per_GPa": 4.0, "kinetic_energy_and_motion": "Cu 65%, Sb 35%; stretches Cu–Sb"}, {"frequency_cm-1": 149, "symmetry": "Eu", "allowed_in": "infrared", "gruneisen_parameter": 1.5, "slope_cm-1_per_GPa": 2.2, "kinetic_energy_and_motion": "Cu 84%, Sb 16%"}, {"frequency_cm-1": 154, "symmetry": "B1g", "allowed_in": "Raman", "gruneisen_parameter": 1.8, "slope_cm-1_per_GPa": 2.7, "kinetic_energy_and_motion": "Cu 100%"}, {"frequency_cm-1": 159, "symmetry": "A2u", "allowed_in": "infrared", "gruneisen_parameter": 3.0, "slope_cm-1_per_GPa": 4.7, "kinetic_energy_and_motion": "Cu 69%, Sb 31%"}, {"frequency_cm-1": 175, "symmetry": "A1g", "allowed_in": "Raman", "gruneisen_parameter": 2.79, "slope_cm-1_per_GPa": 4.8, "kinetic_energy_and_motion": "Sb 58%, Cu 42%"}, {"frequency_cm-1": 180, "symmetry": "Eg", "allowed_in": "Raman", "gruneisen_parameter": 2.36, "slope_cm-1_per_GPa": 4.2, "kinetic_energy_and_motion": "Cu 82%, Sb 18%; stretches Cu–Sb"}, {"frequency_cm-1": 193, "symmetry": "A2u", "allowed_in": "infrared", "gruneisen_parameter": 1.73, "slope_cm-1_per_GPa": 3.3, "kinetic_energy_and_motion": "Cu 80%, Sb 20%; stretches Cu–Sb"}], "bulk_modulus_GPa": 101, "percent_change_of_axes_for_1_percent_of_volume": {"a": 0.4, "c": 0.2}}, "structure": {"origin_choice": 2, "cell": {"a": 3.999, "c": 6.057}, "sites": [["Cu", "2a", 0.75, 0.25, 0], ["Cu", "2c", 0.25, 0.25, 0.2654], ["Sb", "2c", 0.25, 0.25, 0.7016]], "relaxed_in": "r²SCAN", "starting_structure": "a measured one from the Crystallography Open Database"}, "ground_state": {"method": "r²SCAN", "program": "dft", "energy_above_hull_meV_per_atom": 31, "magnetic_order": "none"}, "notes_on_the_results": {"notes": ["If it's really a metal, free electrons largely hide the infrared lines.", "A separate calculation of its harmonic spectrum, by frozen waves, found no imaginary mode at its own wavevectors."]}, "run_times": {"this_property": ["r²SCAN relaxation in a fixed cell, 7 runs (6 atoms, 968 k-points): from 5 s to 17 s (both of those: 3 steps) on 16 vCPUs, summing to 62 s.", "r²SCAN DFPT Γ-point phonons with their ground state, 3 runs (6 atoms, 968 k-points): 2.2 to 6.3 min each on 16 vCPUs, summing to 13 min.", "Together these used 3.8 vCPU-hours."]}}